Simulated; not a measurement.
{"formula": "RbBa2PuI8", "space_group": "P2/m", "property": "relaxed structure and formation energy", "method": {"name": "r²SCAN+U (U = 1 eV on Pu)", "program": "dft", "known_error": "On 18 oxides and halides of Np and Pu in our tests, each left out of the fit of its elements' energies, it missed measured formation enthalpies by 0.04 eV per atom on average, but, partly against estimated enthalpies, it put some halides 0.05 to 0.27 too low."}, "notes": ["A learned potential took the relaxation's first steps, and DFT finished it. No distortion of lower symmetry was looked for, except any that an order of spins or orbitals brings, so the crystal may be unstable against one.", "The values with spin–orbit coupling rest on a further run, with no atom moved and the spins started along c. All the others leave it out.", "The hull is built from a list of measured and predicted phases of these elements, in the same method. Most of those were relaxed by a learned potential and then loosely by DFT, which in a few left the potential's cell as it was.", "The energies of the metals with a U, and of O₂, F₂ and Cl₂, each have a shift that is fitted to measured formation enthalpies.", "The density takes Pu's mass number as 244.", "A label such as I1 counts that element's sites, in the structure's order.", "The formation energy is relative to bcc Rb, bcc Ba, Pu's fitted energy and solid I₂.", "Our list of phases has no other structure of this formula, so none was compared.", "The moments on plutonium are the spins alone, without the orbital moment, which opposes the spin and is usually as large or larger. The real moments on plutonium, and their order, may be quite different, or they may vanish. With five 5f electrons plutonium's real moment is about 1 μB at most, and with six it is zero, so a larger spin here doesn't mean a larger real moment.", "Plutonium has no stable isotope, so this crystal is radioactive.", "The formation energy isn't corrected for spin–orbit coupling.", "In our tests on NpO₂ and PuO₂, the gap in r²SCAN+U was 0.9 to 1.4 eV too narrow (against the measured gaps in McCleskey et al., J. Appl. Phys. 113, 013515, 2013).", "r²SCAN+U can choose the wrong magnetic order, or give one to a crystal that really has none."], "caution": "Some of these results are doubtful; see the notes after them.", "values": {"formation_energy_eV_per_atom": -1.778, "energy_above_hull_meV_per_atom": 63, "band_gap_eV": 1.72, "gap_is_direct": false, "least_direct_gap_eV": 1.75, "density_g_per_cm3": 4.25, "volume_Å3_per_atom": 52.77, "magnetic_order": "ferromagnetic", "kind_of_order_is_decided_in_this_method": false, "net_moment_μB_per_formula_unit": 5.0, "band_gap_with_spin_orbit_eV": 1.67, "dimensions_of_bonding": 3, "is_polar": false, "nearest_neighbours_Å": {"Pu–I": 3.1, "Ba–I": 3.38, "Rb–I": 3.53}, "neighbours": {"Rb": "6 I (2 at 3.53 and 4 at 3.70 Å) [RbI₆ octahedron, angles 72 to 108°]", "Ba": "6 I (2 at 3.38, 2 at 3.48 and 2 at 3.55 Å) [BaI₆ octahedron, angles 79 to 99°]", "Pu": "6 I (4 at 3.10 and 2 at 3.19 Å) [PuI₆ octahedron]", "I1": "2 Ba at 3.38 Å and 1 Rb at 3.53 Å", "I2": "1 Pu at 3.19 Å and 2 Ba at 3.55 Å", "I3": "1 Pu at 3.10 Å, 1 Ba at 3.48 Å and 1 Rb at 3.70 Å"}, "lowest_mixture_of_other_formulas": [{"formula": "RbBa2I5", "space_group": "P2_1/c", "share_of_atoms": 0.667, "formation_energy_eV_per_atom": -2.016, "structure_is_from": "the Materials Project"}, {"formula": "PuI3", "space_group": "R-3", "share_of_atoms": 0.333, "formation_energy_eV_per_atom": -1.49, "structure_is_from": "Alexandria"}], "energy_above_that_mixture_meV_per_atom": 63}, "structure": {"cell": {"a": 7.657, "b": 10.433, "c": 7.927, "beta": 90.1}, "sites": [["Rb", "1a", 0, 0, 0], ["Ba", "2l", 0.5, 0.2511, 0.5], ["Pu", "1b", 0, 0.5, 0], ["I", "2m", 0.2532, 0, 0.3725], ["I", "2n", 0.2361, 0.5, 0.3317], ["I", "4o", 0.2402, 0.2875, 0.8563]], "relaxed_in": "r²SCAN+U (U = 1 eV on Pu)", "before_relaxation": {"source": "a calculated one from the Alexandria database", "space_group": "P2/m", "cell": {"a": 7.773, "b": 10.501, "c": 7.951, "beta": 90.16}, "sites": [["Rb", "1a", 0, 0, 0], ["Ba", "2l", 0.5, 0.2515, 0.5], ["Pu", "1b", 0, 0.5, 0], ["I", "2m", 0.2567, 0, 0.3724], ["I", "2n", 0.2399, 0.5, 0.3241], ["I", "4o", 0.2365, 0.2903, 0.8531]]}}, "notes_on_the_results": {"notes": ["Through its 6 I, Ba shares edges with 2 Ba, and corners with 4 Pu. Through its 6 I, Pu shares corners with 8 Ba. That count leaves out Rb.", "The magnetic order is undecided, since the lowest states are too close to rank with confidence. The spins lie 7.7 Å or more apart and hardly couple, so they would be paramagnetic at all but the lowest temperatures.", "The gap depends on the order: in r²SCAN+U and on the same k-points, another state, with opposed spins and no net moment, has a gap that is 0.08 eV wider.", "Occupations of the f shells' natural orbitals, out of 1 for each spin, with U = 1 eV on Pu: Pu, majority 1.00 × 4, 0.99, 0.08 × 2 and minority 0.04 × 2, 0.03, 0.01 × 3, 0.00. These 5f orbitals are found without spin–orbit coupling, which would mix them, so the real states are combinations of them.", "The electrons with a U may settle in several states, and this is the lowest that a search found in this cell.", "The band gap is indirect, from Γ to the zone-boundary point k = (0.5, 0, 0). Both edges of the gap belong to the majority spin. The least direct gap within one spin lies at Γ. Here k is in the reciprocal axes of the conventional cell."]}, "run_times": {"relaxation_and_ground_state": ["The learned potential PET-OMat, first guess at the structure, which DFT may not use (12 atoms): 7 s on 4 vCPUs (Intel Xeon).", "r²SCAN+U single point, 14 runs (spin-polarised): from 21 s (12 atoms, 8 k-points, light settings) to 61 s (24 atoms, 6 k-points, light settings) on 4 vCPUs (AMD EPYC), summing to 8.5 min.", "r²SCAN+U single point, 2 runs (24 atoms, 8 k-points, spin-polarised, light settings): 32 to 41 s each on 16 vCPUs (Intel Xeon).", "r²SCAN+U search for the lowest filling of the orbitals, 2 runs (12 atoms, 4 k-points, spin-polarised, light settings): 30 to 35 s each on 4 vCPUs (AMD EPYC).", "r²SCAN+U relaxation, 4 runs (spin-polarised): from 2.4 min (12 atoms, 64 k-points, 2 steps) to 4.0 min (12 atoms, 16 k-points, 8 steps) on 16 vCPUs, summing to 12 min.", "r²SCAN+U single point with band energies, 3 runs (12 atoms, spin-polarised): from 26 s (12 k-points, bands at 17 k-points) to 96 s (64 k-points, bands at 11 k-points) on 16 vCPUs, summing to 3.0 min.", "r²SCAN+U+SOC single point with band energies (12 atoms, 12 k-points, bands at 17 k-points): 8.6 min on 16 vCPUs (Intel Xeon).", "Together these used 7.4 vCPU-hours."]}}